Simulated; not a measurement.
{"formula": "MnNiCuAl", "space_group": "F-43m", "property": "plasma frequency and Fermi velocity", "method": {"name": "r²SCAN", "program": "The DFT code and BoltzTraP2 26.3.1", "known_error": "In our tests on 28 metals, its plasma frequencies missed the measured ones by 13% in the median and were mostly too high, most of all in the magnets Fe and FeSn, at 1.7 and 2.6 times the measured."}, "notes": ["BoltzTraP2 interpolated the bands from 145 irreducible k-points. The sums over the Fermi surface are at 300 K, without spin–orbit coupling. The plasma frequency is Drude's, unscreened. All electrons are taken to have one mean free path λ, which isn't calculated. Correlations that make electrons heavier are left out.", "These are the figures of the magnetic order that is given, and can change much with that order.", "The remaining notes are on the crystal's structure and ground state.", "r²SCAN can give a metal moments that are too large, or that the real one lacks, and can choose the wrong order."], "values": {"plasma_frequency_eV": 6.94, "rms_fermi_velocity_1e5_m_per_s": 7.3, "resistivity_times_mean_free_path_1e-16_ohm_m2": 8.08, "spin_polarisation_of_current_percent": 53}, "structure": {"cell": {"a": 5.831}, "sites": [["Mn", "4a", 0, 0, 0], ["Ni", "4c", 0.25, 0.25, 0.25], ["Cu", "4d", 0.75, 0.75, 0.75], ["Al", "4b", 0.5, 0.5, 0.5]], "relaxed_in": "r²SCAN", "starting_structure": "a calculated one from the Open Quantum Materials Database"}, "ground_state": {"method": "r²SCAN", "program": "dft", "energy_above_hull_meV_per_atom": 32, "magnetic_order": "ferromagnetic"}, "notes_on_the_results": {"notes": ["The mean plasma frequency is 6.07 eV for the majority spin and 3.37 eV for the minority spin, which add in squares. In these sums the two spins have 0.17 and 0.26 states per eV and atom, with root-mean-square velocities of 10.2 and 4.55 × 10⁵ m/s. With one relaxation time, the current's spin polarisation is 53%, in favour of the majority spin."]}, "run_times": {"this_property": ["r²SCAN single point with band energies, 3 runs (4 atoms, 16×16×16 k-mesh, spin-polarised): from 19 s (bands at 56 k-points) to 34 s (bands at 320 k-points) on 4 vCPUs (AMD EPYC), summing to 72 s.", "BoltzTraP2, band interpolation and Boltzmann transport, 2 runs (4 atoms, 6 bands): 12 s (56 irreducible k-points) and 14 s (145 irreducible k-points) on 4 vCPUs (AMD EPYC).", "Together these used 6.5 vCPU-minutes."]}}